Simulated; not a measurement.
{"formula": "HfTiRh", "space_group": "P4/mmm", "property": "optical response and colour of a metal", "method": {"name": "r²SCAN", "program": "dft", "known_error": "In our tests on 21 metals, its reflectance near 633 nm missed the measured one by 4 percentage points in the median, but by 19 to 28 in copper, TiN and AuAl₂, and in an earlier test by 38 in VN."}, "notes": ["The spectrum is that of independent particles, without local fields or spin–orbit coupling. The free electrons' damping isn't calculated, but taken as 0.1 eV. The transitions between bands are smeared by 0.1 eV, and their lifetimes, which would smooth peaks and dips, are left out.", "A reflectance is a flat surface's at normal incidence, and the colour is that of its mirror reflection in daylight. They and ε are means over polarisations. The film is free-standing and has that mean ε, and the sunlight is AM1.5G. The sphere is far smaller than the wavelength, and a value for a range is a mean over photon energy.", "The lowest plasmon is taken as the first energy at which ε₁ rises through zero with an ε₂ under 2, or under 5 if that zero is sharp. The strongest peak of energy loss can lie far higher. Over 8 eV ε₁ often grazes zero, so the plasmon can be many eV wide, and another zero could have counted. Its energy hasn't been tested against measurement."], "structure": {"cell": {"a": 3.15, "c": 10.231}, "sites": [["Hf", "2g", 0, 0, 0.3344], ["Ti", "2h", 0.5, 0.5, 0.151], ["Rh", "1a", 0, 0, 0], ["Rh", "1d", 0.5, 0.5, 0.5]], "relaxed_in": "r²SCAN", "starting_structure": "a calculated one from the Open Quantum Materials Database"}, "values": {"unscreened_plasma_energy_of_free_electrons_eV": 3.81, "least_unscreened_plasma_energy_over_polarisations_eV": 3.26, "polarisation_of_plasmon_and_onset": "across c", "lowest_plasmon_eV": 9.9, "interband_onset_eV": null, "reflectance_percent": {"450 nm": 57, "550 nm": 58, "633 nm": 58, "650 nm": 57}, "permittivity_at_633_nm": {"ε1": 3.3, "ε2": 29}, "interband_ε2": {"0.5 eV": 80, "0.75 eV": 52, "1 eV": 33, "1.25 eV": 28, "1.5 eV": 28, "2 eV": 29, "3 eV": 15, "5 eV": 9.5}, "colour_CIELAB": {"L*": 81, "a*": 0, "b*": 1, "C*": 1}, "sunlight_absorbed_by_an_opaque_piece_percent": 41, "daylight_through_a_10_nm_film_percent": 17, "width_of_hyperbolic_range_eV": 0.0, "absorption_of_a_small_sphere_in_water_um2_per_um3": {"400 to 700 nm": 12, "700 to 1350 nm": 4.6}, "mean_interband_ε2_from_800_to_2500_nm": 43}, "ground_state": {"method": "r²SCAN", "program": "dft", "energy_above_hull_meV_per_atom": 31, "magnetic_order": "none"}, "notes_on_the_results": {"notes": ["The free electrons' plasma energy is 3.81 eV (4.1 across c and 3.3 along c). The plasmon is given for light polarised across c, where the crystal conducts best. That polarisation's ε₁ first rises through zero at 1.21 eV, but with an ε₂ of 29 that is too damped to count as a plasmon. The lowest zero that is sharp, or has little loss, is the plasmon at 9.90 eV.", "Up to 8 eV, the mean ε₂ of the transitions between bands has a local peak of 16 at 3.9 eV. For light polarised across c, the ε₂ of the transitions between bands is already over 1 at 0.3 eV, the lowest energy that is looked at, so no onset is given. A clear window, in which it stays under 1 just above the plasmon, is looked for only where the plasmon lies under 5 eV.", "The absorption of a small sphere of it in water has no strong, clear peak between 0.5 and 5 eV, but rises to 56 μm² per μm³ by 5 eV. The sphere's plasmon needs ε₁ near −3.5 and a small ε₂.", "From 3.10 eV to 3.68 eV, ε₁ is negative for one polarisation and positive for another, and that is the widest of several such stretches. But to count as hyperbolic it has to be larger in size than ε₂ in both, and no such range is 0.05 eV wide. Within that stretch it comes nearest at 3.30 eV, where ε is −2.1 + 12i across c and 2.0 + 12i along c."]}, "run_times": {"this_property": ["r²SCAN single point with independent-particle optics (6 atoms, 588 k-points, 147-point k-mesh for the optics, 119 bands, k·p interpolation between the k-points): 31 s on 4 vCPUs (AMD EPYC)."]}}